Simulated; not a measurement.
{"formula": "TaRuRhCu", "space_group": "F-43m", "property": "plasma frequency and Fermi velocity", "method": {"name": "r²SCAN", "program": "The DFT code and BoltzTraP2 26.3.1", "known_error": "In our tests on 28 metals, its plasma frequencies missed the measured ones by 13% in the median and were mostly too high, most of all in the magnets Fe and FeSn, at 1.7 and 2.6 times the measured."}, "notes": ["BoltzTraP2 interpolated the bands from 120 irreducible k-points. The sums over the Fermi surface are at 300 K, without spin–orbit coupling. The plasma frequency is Drude's, unscreened. All electrons are taken to have one mean free path λ, which isn't calculated. Correlations that make electrons heavier are left out."], "values": {"plasma_frequency_eV": 4.67, "rms_fermi_velocity_1e5_m_per_s": 3.4, "resistivity_times_mean_free_path_1e-16_ohm_m2": 9.21}, "structure": {"cell": {"a": 6.1}, "sites": [["Ta", "4a", 0, 0, 0], ["Ru", "4c", 0.25, 0.25, 0.25], ["Rh", "4d", 0.75, 0.75, 0.75], ["Cu", "4b", 0.5, 0.5, 0.5]], "relaxed_in": "r²SCAN", "starting_structure": "a calculated one from the Alexandria database"}, "ground_state": {"method": "r²SCAN", "program": "dft", "energy_above_hull_meV_per_atom": 78, "magnetic_order": "none"}, "notes_on_the_results": {"notes": ["On their own k-mesh, these sums have 1.02 states per eV and atom at the Fermi level."]}, "run_times": {"this_property": ["r²SCAN single point with band energies, 3 runs (4 atoms, 9×9×9 k-mesh): from 10 s (bands at 56 k-points) to 29 s (bands at 320 k-points) on 4 vCPUs (Intel Xeon), summing to 53 s.", "BoltzTraP2, band interpolation and Boltzmann transport, 2 runs (4 atoms, 3 bands): 9 s (56 irreducible k-points) and 13 s (120 irreducible k-points) on 4 vCPUs (Intel Xeon).", "Together these used 5.0 vCPU-minutes."]}}